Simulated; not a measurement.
{"formula": "Cs2AgBiBr6", "space_group": "Fm-3m", "property": "the optical frequencies, with the atoms that move in each", "method": {"name": "lattice dynamics at Γ, starting from the crystal as relaxed in revTPSS", "program": "VASP 6.6.1", "run_in": "revTPSS", "as_run": ["VASP calculated the vibrations at Γ from displacements in revTPSS, for the relaxed crystal."], "in_general": "The harmonic frequencies at the zone centre of the primitive cell are calculated in the ground state's own method and magnetic order, for a metal or an insulator. They leave out the longitudinal shift, anharmonicity and the rest of the zone, so they can't show that a crystal is stable. Against 15 or more crystals' measurements, r²SCAN's and HSE06's highest frequency was typically 2 or 3% off, more if soft. Our DFT code gives the force constants, or VASP the forces on displaced atoms, from which our own scripts take them. The scripts impose the crystal's symmetry and the acoustic sum rule, and find the modes."}, "notes": ["VASP calculated the vibrations at Γ from displacements in revTPSS, for the relaxed crystal."], "caution": "Some of these results are doubtful; see the notes after them.", "values": {"lowest_optical_vibration_at_Γ_in_cm⁻¹": -10, "highest_vibration_at_Γ_without_the_longitudinal_shift_in_cm⁻¹": 168}, "structure": {"cell": {"a": 11.352}, "sites": [["Cs", "8c", 0.25, 0.25, 0.25], ["Ag", "4a", 0, 0, 0], ["Bi", "4b", 0.5, 0.5, 0.5], ["Br", "24e", 0.2477, 0, 0]], "relaxed_in": "revTPSS", "starting_structure": "a calculated one from the Materials Project"}, "notes_on_the_results": {"notes": ["Optical vibrations at Γ in cm⁻¹, each with the element that has the largest share of its kinetic energy: 10i (×3, 100% Br), 29 (×3, 100% Cs), 29 (×3, 75% Cs), 40 (×3, 100% Br), 50 (×3, 61% Br), 62 (×3, 100% Br), 94 (×3, 58% Ag), 127 (×2, 100% Br), 135 (×3, 68% Br), 168 (100% Br). In a polar crystal these are the transverse frequencies.", "The lowest frequency is too near zero to tell whether the crystal would distort, since for such a vibration a real one under 20 cm⁻¹ can't be told from an imaginary one.", "With an imaginary vibration, no element's frequency in step with its copies is given, nor the root mean square of all."], "on_the_method": {"caveats": ["The lowest frequency is too near zero to tell whether the crystal would distort, since for such a vibration a real one under 20 cm⁻¹ can't be told from an imaginary one."]}}, "run_times": {"this_calculation": ["VASP, revTPSS forces in one displaced cell for Γ phonons, 6 runs (10 atoms, 4×4×4 k-mesh): 7.3 to 20 min each on 4 vCPUs, summing to 69 min."]}}